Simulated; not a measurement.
{"title": "On AgCl(100), one Ag atom takes 2 CO", "sort": "ligand addition", "process": "A model of a step in thermal atomic layer etching. Materials and reagents are varied systematically, so this pair needn't be a known or workable etch.", "surface": "AgCl(100). The reacting atom is one of the top Ag atoms, chosen for its low coordination. It starts with 4 Cl as neighbours, of which no Cl is terminal.", "notation": "Each energy is that of its equation's right side less the left, so it's negative where energy is released. What isn't in square brackets is a gas.", "series": [{"series": "On chlorides, heavier halides and chlorinated surfaces, a metal atom takes 2 CO", "what_changes": "the surface", "here": "AgCl(100)"}, {"series": "On AgCl(100), one Ag atom takes 2 of a neutral base", "what_changes": "the ligand", "here": "CO"}, {"series": "On AgCl(100), one Ag atom takes one CO after another", "what_changes": "their number", "here": 2}], "method": {"slab": "The slab was cut from the crystal, at r²SCAN+rVV10's lattice, as a stoichiometric and nonpolar one whose ending the learned potential PET-MAD chose. Both its sides were relaxed in r²SCAN+rVV10 before its lowest atoms were held. As it relaxed, its top layer sheared, which made the Ag–Cl bonds there very uneven. For this record DFT relaxed all but the 24 held atoms of the slab's 96 (Ag₄₈Cl₄₈), in a periodic cell of 14.02 by 14.02 Å at 67° (1.81 nm²) that is 27.5 Å high.", "dft": "Plane-wave PAW DFT in our DFT code, with a cutoff of 570 eV (around which the plane waves fade out), the Γ point alone, Gaussian smearing of 0.02 eV and a dipole correction. Each gas is one molecule in a box, at the same cutoff. Structures were converged on r²SCAN+rVV10's own forces, to 0.03 eV/Å unless a doubt says otherwise, by our optimiser, in which a learned potential only chooses the next point. Each energy is then a single point with a search for lower electronic states, magnetic ones included. The values in HSE06-D3(BJ), rev-vdW-DF2, RPBE and ωB97M-V are such single points on r²SCAN+rVV10's structures, and not those methods' own minima or saddles. RPBE has no dispersion term, so can put a state that dispersion binds, as it does a large adsorbed molecule, far too high.", "search": "Each changed surface was searched with the potential PET-MAD-S 1.6, learned from r²SCAN without spin, with D3(BJ) added, in 144 to 528 relaxations from random starts, short hot dynamics, ligands placed anew and hops of anions. Only forms in which every ligand is whole and bonded to the reacting atom, and no other metal atom has moved by over 1.6 Å, were counted. Those counts include a deeper search, from new starts and with more moves of anions, for the surface with 2 CO on its Ag atom and the surface without its Ag atom and 1 Cl. The vacancy was also searched without the limit on moves, which gained 0.1 eV at most. Molecules' shapes and spins were searched with the learned potential OrbMol-v2. DFT relaxed the lowest one or few of each, and its own lowest is given. A lower form may exist.", "crystal": "The bulk crystal is AgCl in the space group Fm-3m, relaxed in r²SCAN+rVV10, with a 7×7×7 mesh of k-points."}, "known_errors": ["This sort of step hasn't been checked against measurements on surfaces.", "A search with twice the effort and another seed led DFT to a form of one of the changed surfaces over 0.1 eV lower in 11 of 46 repeated cases (by up to 1.33 eV). Those repeats were made without any deeper search. On halides, slabs with 1.5 to 2.1 times the atoms changed 12 cases' energies by 0.076 eV on average (2.1% of their mean size), and by at most 0.22. VASP, on the same structures and where it found the same total moments, changed 26 cases' energies by 0.035 eV on average (1.3% of their mean size), and by at most 0.18. A finer k-mesh changed 24 cases' energies by 0.007 eV on average (0.2% of their mean size), and by at most 0.08.", "With two or more ligands on the atom, one search alone can miss a far lower form. ", "Molecules and crystals passed our check of the changes between like cases, against measured or tabulated enthalpies, which include the vibrations that these energies lack. r²SCAN+rVV10's mean errors, with their shares of the enthalpies' mean size, were 0.17 eV (5%) for 19 sublimations of halides, 0.10 eV (9%) for 13 gaseous dimers and adducts, 0.31 eV (33%) for 9 gas reactions that each exchange two to four F for Cl (half of it from InF₃ alone) and 0.33 eV (35%) for 4 reactions that form gaseous acetylacetonates. In the first two groups its values mostly lie above the enthalpies. On r²SCAN+rVV10's structures the four shares were 4, 8, 50 and 52% in HSE06-D3(BJ); 11, 10, 39 and 46% in rev-vdW-DF2; 43, 42, 41 and 53% in RPBE; 4, 5, 35 and 24% in ωB97M-V.", "Energies are electronic ones, extrapolated to no smearing, with no zero-point, thermal or entropy terms and no spin–orbit coupling. They hold for this slab and coverage, and the slab's size wasn't varied for this case.", "These are differences between minima. No barrier was calculated, nor any decomposition of the ligands, and each gas is the one written molecule, though some would condense or form larger ones."], "doubts": ["Some of these results are doubtful; see the notes after them."], "values": [{"quantity": "energy to take up the last ligand", "definition": "[the surface with 1 CO on its Ag atom] + CO → [the surface with 2 CO on its Ag atom]", "eV": {"r²SCAN+rVV10": -0.14, "HSE06-D3(BJ)": 0.05, "rev-vdW-DF2": -0.16, "RPBE": -0.03, "ωB97M-V": 0.11}, "agreement": "The 4 methods with dispersion disagree on the sign, and span 0.27 eV, or 193% of r²SCAN+rVV10's value."}, {"quantity": "energy for the atom to leave as its plain halide", "definition": "[the starting surface] → [the surface without its Ag atom and 1 Cl] + AgCl", "eV": {"r²SCAN+rVV10": 3.09, "HSE06-D3(BJ)": 2.92, "rev-vdW-DF2": 2.4, "RPBE": 0.99, "ωB97M-V": 3.15}, "agreement": "The 4 methods with dispersion agree on the sign, and span 0.75 eV, or 24% of r²SCAN+rVV10's value. RPBE, without dispersion, has the same sign as r²SCAN+rVV10."}], "notes": ["DFT gave no minimum for AgCl(CO)₂. As it relaxed the proposed forms, a ligand was no longer bonded to the reacting atom. So the values that need it aren't given.", "In the search for the surface with 2 CO on its Ag atom, the learned potential met a form 0.38 eV below its own lowest, in which a ligand was no longer bonded to the reacting atom, and which DFT didn't calculate. That form was passed over, so the state may be metastable.", "With 2 CO, the Ag atom has moved 2.3 Å from its site, and is already partly removed."], "states": {"about": "All of these are r²SCAN+rVV10's, unless a key names another method. An atom's number is its place in the cell, and a bonded neighbour is any atom within about 1.3 times the sum of the covalent radii. A slab's gap and edges are those of the whole thin slab at its k-points, surface states and underside included, so they aren't the material's own. The dipole is the whole cell's, and is positive where its positive end is on top. Numbers differ from state to state. Positions are those of the reacting atom, its ligands and their bonded neighbours, or of the atoms around a vacancy, with the vacuum along +z.", "each": [{"state": "the starting surface", "formula": "Ag₄₈Cl₄₈", "bonded_neighbours_Å": {"Ag46": "Cl79 2.55, Cl84 2.58, Cl71 2.71, Cl83 2.85"}, "bonds_that_tie_it_to_the_surface_Å": {"Ag46": [2.55, 2.58, 2.71, 2.85]}, "bader_charges_e": {"Ag46": 0.59}, "gap_eV": {"r²SCAN+rVV10": 1.77, "HSE06-D3(BJ)": 2.72}, "band_edges_from_the_vacuum_eV": {"r²SCAN+rVV10": {"highest_filled": -6.19, "lowest_empty": -4.42}, "HSE06-D3(BJ)": {"highest_filled": -6.84, "lowest_empty": -4.13}}, "dipole_e_Å": -0.01, "positions_Å": "Ag46 6.80 3.59 14.07; Cl71 6.50 4.35 11.48; Cl79 9.25 3.05 14.49; Cl83 6.01 0.88 14.49; Cl84 4.42 4.50 14.48"}, {"state": "the surface with 1 CO on its Ag atom", "formula": "Ag₄₈COCl₄₈", "other_starts_relaxed_by_dft_lie_higher_by_eV": [0.0, 0.01, 0.04], "bonded_neighbours_Å": {"Ag46": "C97 2.10, Cl71 2.54, Cl84 2.72, Cl83 2.86"}, "bonds_that_tie_it_to_the_surface_Å": {"Ag46": [2.54, 2.72, 2.86]}, "ligands'_bonds_to_metal_atoms_Å": ["CO: C97–Ag46 2.10"], "rise_from_its_starting_place_Å": 0.33, "bader_charges_e": {"Ag46": 0.64, "C97": 1.19, "sum over the ligands": 0.04}, "gap_eV": {"r²SCAN+rVV10": 1.77, "HSE06-D3(BJ)": 2.71}, "dipole_e_Å": 0.15}, {"state": "the surface with 2 CO on its Ag atom", "formula": "Ag₄₈C₂O₂Cl₄₈", "other_starts_relaxed_by_dft_lie_higher_by_eV": [0.0, 0.01, 0.04], "bonded_neighbours_Å": {"Ag46": "C97 2.09, C99 2.14, Cl83 2.60, Cl79 2.62"}, "bonds_that_tie_it_to_the_surface_Å": {"Ag46": [2.6, 2.62]}, "ligands'_bonds_to_metal_atoms_Å": ["CO: C97–Ag46 2.09", "CO: C99–Ag46 2.14"], "rise_from_its_starting_place_Å": 1.83, "bader_charges_e": {"Ag46": 0.64, "C97": 1.19, "C99": 1.17, "sum over the ligands": 0.06}, "gap_eV": {"r²SCAN+rVV10": 1.75, "HSE06-D3(BJ)": 2.7}, "band_edges_from_the_vacuum_eV": {"r²SCAN+rVV10": {"highest_filled": -5.6, "lowest_empty": -3.85}, "HSE06-D3(BJ)": {"highest_filled": -6.22, "lowest_empty": -3.52}}, "dipole_e_Å": 0.58, "positions_Å": "Ag46 7.50 2.37 15.90; Cl79 9.56 3.01 14.41; Cl83 5.94 0.89 14.43; C97 6.56 4.09 16.61; O98 6.14 4.99 17.14; C99 8.48 0.84 17.04; O100 9.04 0.05 17.61"}, {"state": "CO", "formula": "CO", "bader_charges_e": {"C1": 1.21}}, {"state": "the surface without its Ag atom and 1 Cl", "formula": "Ag₄₇Cl₄₇", "other_starts_relaxed_by_dft_lie_higher_by_eV": [0.01, 0.16], "bonded_neighbours_Å": {"Cl69": "Ag24 2.60, Ag30 2.71, Ag34 2.71, Ag33 2.76, Ag32 2.86", "Cl82": "Ag39 2.48, Ag46 2.49, Ag34 2.65", "Ag34": "Cl82 2.65, Cl69 2.71, Cl58 2.76, Cl66 2.82, Cl67 2.84, Cl52 2.86", "Cl81": "Ag45 2.51, Ag33 2.61, Ag38 2.66", "Ag24": "Cl69 2.60, Cl77 2.65, Cl54 2.75, Cl60 2.76, Cl58 2.77", "Ag41": "Cl79 2.47, Cl74 2.50, Cl54 2.70", "Ag33": "Cl81 2.61, Cl68 2.69, Cl69 2.76, Cl66 2.79, Cl62 2.82", "Ag46": "Cl82 2.49, Cl72 2.54, Cl66 2.76"}, "gap_eV": {"r²SCAN+rVV10": 1.71, "HSE06-D3(BJ)": 2.66}, "dipole_e_Å": -0.06, "positions_Å": "Ag24 9.19 3.85 11.72; Ag33 3.93 4.81 11.72; Ag34 5.93 1.69 11.89; Ag41 9.21 6.26 14.03; Ag46 3.26 1.93 14.31; Cl69 6.64 4.30 11.65; Cl81 3.79 4.83 14.33; Cl82 5.59 1.06 14.45"}, {"state": "AgCl", "formula": "AgCl", "bonded_neighbours_Å": {"Ag1": "Cl2 2.28"}, "bader_charges_e": {"Ag1": 0.55, "Cl2": -0.55}}]}, "notes_on_the_results": {"doubts": ["As it relaxed in r²SCAN+rVV10, the slab sheared. Every Ag now has another at about 3.1 Å, against 3.9 in the crystal, so this may not be the real face."]}, "run_times": ["r²SCAN+rVV10 relaxation in our DFT code, with the learned potential PET-MAD choosing the steps, 15 runs (94 to 100 atoms): 35 to 1,502 s each on 16 vCPUs (AMD EPYC, Intel Xeon).", "r²SCAN+rVV10 single point in our DFT code, with a search for lower electronic states, 15 runs (94 to 100 atoms): 94 to 492 s each on 16 vCPUs (AMD EPYC, AMD EPYC 9755, Intel Xeon, Intel Xeon 6975P-C).", "search for low forms with the learned potential PET-MAD and D3(BJ), 7 runs (94 to 100 atoms): 938 to 2,705 s each on 16 vCPUs (AMD EPYC, Intel Xeon).", "search for low forms with the learned potential PET-MAD and D3(BJ) (96 atoms): 1,474 s on 32 vCPUs (AMD EPYC).", "rev-vdW-DF2 single point in our DFT code, with a search for lower electronic states, 5 runs (94 to 100 atoms): 47 to 170 s each on 16 vCPUs (AMD EPYC, Intel Xeon).", "RPBE single point in our DFT code, with a search for lower electronic states, 5 runs (94 to 100 atoms): 36 to 115 s each on 16 vCPUs (AMD EPYC, Intel Xeon).", "HSE06-D3(BJ) single point in our DFT code, with a search for lower electronic states, 3 runs (94 to 96 atoms): 20 to 24 s each on one H200.", "ωB97M-V single point in our DFT code, with a search for lower electronic states, 3 runs (94 to 96 atoms): 50 to 63 s each on one H200.", "HSE06-D3(BJ) single point in our DFT code, with a search for lower electronic states (98 atoms): 788 s on 16 vCPUs (AMD EPYC).", "ωB97M-V single point in our DFT code, with a search for lower electronic states (98 atoms): 4,621 s on 16 vCPUs (Intel Xeon).", "HSE06-D3(BJ) single point in our DFT code, with a search for lower electronic states (100 atoms): 24 s on one H100.", "ωB97M-V single point in our DFT code, with a search for lower electronic states (100 atoms): 57 s on one H100.", "search for a molecule's low forms with the learned potential OrbMol-v2, 3 runs (2 to 6 atoms): 7 to 18 s each on 8 vCPUs (AMD EPYC).", "r²SCAN+rVV10 relaxation of a molecule in our DFT code, with the learned potential OrbMol-v2 choosing the steps, 3 runs (2 to 6 atoms): 11 to 76 s each on 16 vCPUs (AMD EPYC).", "r²SCAN+rVV10 single point of a molecule in our DFT code, with a search for lower electronic states, 3 runs (2 to 6 atoms): 36 to 199 s each on 8 vCPUs (AMD EPYC, Intel Xeon).", "rev-vdW-DF2 single point of a molecule in our DFT code, with a search for lower electronic states, 2 runs (2 atoms): 18 to 26 s each on 8 vCPUs (AMD EPYC).", "RPBE single point of a molecule in our DFT code, with a search for lower electronic states, 2 runs (2 atoms): 11 to 12 s each on 8 vCPUs (AMD EPYC).", "HSE06-D3(BJ) single point of a molecule in our DFT code, with a search for lower electronic states, 2 runs (2 atoms): 18 to 25 s each on 8 vCPUs (AMD EPYC).", "ωB97M-V single point of a molecule in our DFT code, with a search for lower electronic states, 2 runs (2 atoms): 62 to 92 s each on 8 vCPUs (AMD EPYC).", "r²SCAN+rVV10 single point of the bulk crystal in our DFT code, with a search for lower electronic states (2 atoms): 4 s on 16 vCPUs (AMD EPYC).", "rev-vdW-DF2 single point of the bulk crystal in our DFT code, with a search for lower electronic states (2 atoms): 7 s on 16 vCPUs (AMD EPYC).", "RPBE single point of the bulk crystal in our DFT code, with a search for lower electronic states (2 atoms): 3 s on 16 vCPUs (AMD EPYC).", "HSE06-D3(BJ) single point of the bulk crystal in our DFT code, with a search for lower electronic states (2 atoms): 17 s on one H200.", "ωB97M-V single point of the bulk crystal in our DFT code, with a search for lower electronic states (2 atoms): 15 s on one H200."]}